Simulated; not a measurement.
{"formula": "Y2CuInS4", "space_group": "Cmcm", "property": "band gap", "method": {"name": "HSE06, without phonons or spin–orbit coupling, but for the values that name the coupling", "program": "dft", "known_error": "In our tests on 80 compounds of Cu or Ag, HSE06 missed the measured gap by 0.35 eV on average, and was usually too narrow."}, "notes": ["HSE06's band edges were sought on its k-mesh, at points where the ground state's bands lie at or near their edges, and where its own levels pointed to a narrower gap. So a place that symmetry doesn't fix is usually taken from those bands, and is only rough.", "Coordinates of k are in the reciprocal axes of the conventional cell."], "structure": {"cell": {"a": 3.938, "b": 13.496, "c": 13.704}, "sites": [["Y", "8f", 0, 0.3655, 0.0621], ["Cu", "4c", 0, 0.8344, 0.25], ["In", "4c", 0, 0.1043, 0.25], ["S", "4a", 0, 0, 0], ["S", "4c", 0, 0.4297, 0.25], ["S", "8f", 0, 0.2631, 0.6112]], "relaxed_in": "r²SCAN", "starting_structure": "a calculated one from the Alexandria database"}, "values": {"band_gap_eV": 1.35, "gap_type": "indirect", "valence_top_at": "Γ", "conduction_bottom_at": "zone-boundary point k = (0, 1, 0)", "least_direct_gap_eV": 1.8, "least_direct_gap_at": "near k = (0, 0.75, 0)", "band_gap_with_spin_orbit_eV": 1.35}, "ground_state": {"method": "r²SCAN", "program": "dft", "energy_above_hull_meV_per_atom": 50, "band_gap_eV": 0.84, "magnetic_order": "none"}, "notes_on_the_results": {"notes": ["Spin–orbit coupling doesn't change the gap in r²SCAN on this structure, and so is taken not to change HSE06's."]}, "run_times": {"this_property": ["HSE06 single point with band energies (16 atoms, 40 k-points, bands at 3 k-points): 41 s on 16 vCPUs (AMD EPYC).", "r²SCAN+SOC single point with band energies (16 atoms, 48 k-points, with a search for the band edges over many further k-points): 21 s on 16 vCPUs (AMD EPYC).", "Together these used 17 vCPU-minutes.", "Of these, the runs added for a study of the band edges with spin–orbit coupling (methods run: r²SCAN+SOC) used 5.6 vCPU-minutes.", "A calculation may also rest on runs that weren't added for it."]}}